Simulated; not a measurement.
{"formula": "TiTaAlC", "space_group": "P6_3mc", "property": "optical response and colour of a metal", "method": {"name": "r²SCAN", "program": "dft", "known_error": "In our tests on 21 metals, its reflectance near 633 nm missed the measured one by 4 percentage points in the median, but by 19 to 28 in copper, TiN and AuAl₂, and in an earlier test by 38 in VN."}, "notes": ["The spectrum is that of independent particles, without local fields or spin–orbit coupling. The free electrons' damping isn't calculated, but taken as 0.1 eV. The transitions between bands are smeared by 0.1 eV, and their lifetimes, which would smooth peaks and dips, are left out.", "A reflectance is a flat surface's at normal incidence, and the colour is that of its mirror reflection in daylight. They and ε are means over polarisations. The film is free-standing and has that mean ε, and the sunlight is AM1.5G. The sphere is far smaller than the wavelength, and a value for a range is a mean over photon energy. The dip is the lowest clear local minimum from 390 to 750 nm, and its place is only rough.", "The lowest plasmon is taken as the first energy at which ε₁ rises through zero with an ε₂ under 2, or under 5 if that zero is sharp. The strongest peak of energy loss can lie far higher. Over 8 eV ε₁ often grazes zero, so the plasmon can be many eV wide, and another zero could have counted. Its energy hasn't been tested against measurement."], "caution": "The crystal's structure or ground state is in some doubt; see the notes after the results.", "structure": {"cell": {"a": 3.058, "c": 13.834}, "sites": [["Ti", "2b", "1/3", "2/3", 0], ["Ta", "2b", "1/3", "2/3", 0.3251], ["Al", "2b", "1/3", "2/3", 0.6622], ["C", "2a", 0, 0, 0.4171]], "relaxed_in": "r²SCAN", "starting_structure": "a calculated one from the Open Quantum Materials Database"}, "values": {"unscreened_plasma_energy_of_free_electrons_eV": 3.82, "least_unscreened_plasma_energy_over_polarisations_eV": 3.64, "polarisation_of_plasmon_and_onset": "none, as they are those of the mean ε", "lowest_plasmon_eV": 19.03, "interband_onset_eV": null, "reflectance_percent": {"450 nm": 43, "550 nm": 42, "633 nm": 46, "650 nm": 48}, "permittivity_at_633_nm": {"ε1": 3.0, "ε2": 15}, "dip_in_reflectance": {"wavelength_nm": 490, "reflectance_percent": 41}, "interband_ε2": {"0.5 eV": 24, "0.75 eV": 25, "1 eV": 28, "1.25 eV": 24, "1.5 eV": 21, "2 eV": 14, "3 eV": 19, "5 eV": 14}, "colour_CIELAB": {"L*": 71, "a*": 4, "b*": -1, "C*": 4}, "sunlight_absorbed_by_an_opaque_piece_percent": 49, "daylight_through_a_10_nm_film_percent": 32, "width_of_hyperbolic_range_eV": 0.0, "absorption_of_a_small_sphere_in_water_um2_per_um3": {"400 to 700 nm": 12, "700 to 1350 nm": 5.5}, "mean_interband_ε2_from_800_to_2500_nm": 25}, "ground_state": {"method": "r²SCAN", "program": "dft", "energy_above_hull_meV_per_atom": 0, "magnetic_order": "none"}, "notes_on_the_results": {"notes": ["The free electrons' plasma energy is 3.82 eV (3.9 across c and 3.6 along c). The mean ε₁ first rises through zero at 0.71 eV, but with an ε₂ of 28 that is too damped to count as a plasmon. The lowest zero that is sharp, or has little loss, is the plasmon at 19.03 eV.", "Up to 8 eV, the mean ε₂ of the transitions between bands has local peaks of 28 at 1.0 eV, 19 at 3.0 eV and 14 at 4.9 eV. It is already over 1 at 0.3 eV, the lowest energy that is looked at, so no onset is given. A clear window, in which it stays under 1 just above the plasmon, is looked for only where the plasmon lies under 5 eV.", "Between 0.5 and 5 eV, a small sphere of it in water absorbs with its most prominent peak at 4.44 eV, where its cross-section for each volume is 34 μm² per μm³ and ε is 1.2 + 8.9i for the polarisation that absorbs most. The sphere's plasmon needs ε₁ near −3.5 and a small ε₂.", "From 5.08 eV to 5.47 eV, ε₁ is negative for one polarisation and positive for another, and that is the widest of several such stretches. But to count as hyperbolic it has to be larger in size than ε₂ in both, and no such range is 0.05 eV wide. Within that stretch it comes nearest at 5.36 eV, where ε is −2.2 + 13i across c and 2.6 + 15i along c.", "The remaining notes are on the crystal's structure and ground state.", "Learned potentials relaxed some other structures of this formula and put them higher, and DFT didn't calculate them, so one may still be lower."]}, "run_times": {"this_property": ["r²SCAN single point with independent-particle optics (8 atoms, 784 k-points, 56 empty bands): 7.2 min on 4 vCPUs (AMD EPYC)."]}}